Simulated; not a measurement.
{"formula": "Hf2Cu", "space_group": "I4/mmm", "property": "relaxed structure and ground state", "method": {"name": "rev-vdW-DF2", "program": "VASP 6.6.1", "in_general": "The crystal is relaxed with density functional theory in VASP, a plane-wave PAW code, using rev-vdW-DF2, a nonlocal van der Waals functional, with spin. DFT starts from a learned potential's guess (PET-MAD or PET-OMat) where that lies near the starting structure, and from the starting structure too where the guess goes far. A few collinear magnetic orders are tried wherever a moment survives, and the relaxation keeps the starting symmetry unless such an order lowers it. All this is at 0 K, for perfectly ordered crystals, without zero-point energy, spin–orbit coupling or a Hubbard U. VASP gives the energies, forces and stresses, and our own optimiser moves the atoms and the cell, with the stress corrected for the finite cutoff."}, "values": {"volume_Å3_per_atom": 18.38, "density_g_per_cm3": 12.66, "formation_energy_eV_per_atom": -0.172, "band_gap_eV": 0.0, "magnetic_order": "none"}, "structure": {"cell": {"a": 3.157, "c": 11.065}, "sites": [["Hf", "4e", 0, 0, 0.3437], ["Cu", "2a", 0, 0, 0]], "relaxed_in": "rev-vdW-DF2", "starting_structure": "a measured one from the Crystallography Open Database", "before_relaxation": {"space_group": "I4/mmm", "cell": {"a": 3.17, "c": 11.133}, "sites": [["Hf", "4e", 0, 0, 0.34], ["Cu", "2a", 0, 0, 0]]}}, "measured": ["Measured at an unlisted temperature: a = 3.170 Å and c = 11.133 Å (Transactions of the Metallurgical Society of AIME 224, 195, 1962; COD 1524980). The relaxed volume is 1.4% smaller. In the measured cell, the relaxed fractional coordinates put every atom within 0.05 Å of its measured place."], "notes_on_the_results": {"notes": ["Relaxed Hf₂Cu: space group I4/mmm, 3 atoms in the primitive cell, 18.38 Å³ per atom, 12.66 g/cm³", "Neighbours: Hf has 4 Cu at 2.82 Å and 9 Hf (4 at 3.05, 4 at 3.16 and 1 at 3.46 Å). Cu has 8 Hf at 2.82 Å and 4 Cu at 3.16 Å [distorted cuboctahedron].", "Formation energy: −0.172 eV per atom, from hcp Hf (space group P6_3/mmc) and fcc Cu (space group Fm-3m).", "Magnetism: no moments. No lower state came from starting with parallel spins.", "Band gap (rev-vdW-DF2): none, so it is a metal. The density of states at the Fermi level, averaged over about 0.1 eV, is 0.47 per eV per atom."]}, "run_times": {"this_calculation": ["VASP, rev-vdW-DF2 single point, 3 runs (3 atoms, light settings): from 13 s (400 k-points) to 39 s (100 k-points, spin-polarised) on 16 vCPUs (AMD EPYC), summing to 81 s.", "The learned potential PET-OMat, finite-difference Hessian to precondition DFT's relaxation, 2 runs (3 atoms): 13 to 15 s each on 4 vCPUs (Intel Xeon).", "VASP, rev-vdW-DF2 relaxation, 2 runs (3 atoms, 3 steps): 37 s (400 k-points) and 1.7 min (1,944 k-points) on 16 vCPUs.", "VASP, rev-vdW-DF2 single point with band energies (3 atoms, 800 k-points, bands at 184 k-points): 37 s on 16 vCPUs (Intel Xeon).", "Together these used 70 vCPU-minutes."]}}